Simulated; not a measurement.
{"formula": "Rb3MgH5", "space_group": "I4/mcm", "property": "lattice thermal conductivity", "of": {"temperature_K": 300}, "method": {"name": "the phonons' Boltzmann equation with three-phonon, four-phonon and isotope scattering, and wave-like tunnelling between branches, on forces from r²SCAN", "program": "The DFT code, phono3py 4.13 and FourPhonon 1.3, with our own scripts for the force constants", "known_error": "In our tests near 300 K, some in PBEsol, crystals that were too anharmonic for this method or had imaginary modes came out at 0.3 to 4 times the measured value."}, "notes": ["The crystal is taken as perfectly ordered, and any mixing of its elements on one kind of site, as in a solid solution, would usually lower the conductivity, and greatly if their masses differ widely.", "An element's sites are numbered in the order in which the structure lists them.", "Wavevectors q are in the reciprocal axes of the conventional cell.", "The remaining notes are on the crystal's structure and ground state.", "The gap in r²SCAN is typically 20 to 30% too narrow, by our tests."], "caution": "Some of these results are doubtful; see the notes after them.", "structure": {"cell": {"a": 7.885, "c": 12.296}, "sites": [["Rb", "4a", 0, 0, 0.25], ["Rb", "8h", 0.1794, 0.6794, 0], ["Mg", "4b", 0, 0.5, 0.25], ["H", "4c", 0, 0, 0], ["H", "16l", 0.1308, 0.6308, 0.3418]], "relaxed_in": "r²SCAN", "starting_structure": "a calculated one from the Materials Project"}, "values": {"conductivity_W_per_m_K": null}, "ground_state": {"method": "r²SCAN", "program": "dft", "energy_above_hull_meV_per_atom": 15, "magnetic_order": "none"}, "notes_on_the_results": {"notes": ["The conductivity isn't settled, since at 300 K the calculated widths of its phonons are on average 17.6% of their frequencies, counting none as over 100%, and we trust this perturbation theory only up to 8%. Without four-phonon scattering, whose calculated rates are unsure once they are so high, the mean width would be 8.6%. The fitted force constants give no imaginary phonon.", "The solution itself came to 0.80 W/(m K), as a mean over directions. That and the figures below may be far off, and count as no values. In our tests, crystals that were too anharmonic mostly came out at 0.4 to 0.9 times their measured conductivities, but CuI at 4 times. The force constants were fitted to the forces in 66 randomly displaced supercells, with Born charges found by perturbation theory with r²SCAN.", "By direction, the solution came to 0.78 W/(m K) in the plane of a and b, and 0.84 along c.", "The heat capacity is 1.36 MJ/(m³ K). In displacements as large as classical thermal motion's, the cubic forces are 25% of the harmonic ones. The strongest bonds set that figure, which says little of a loosely held atom. Over all the modes, most of which carry little heat, the phonons' widths are on average 17.6% of their frequencies, and would be 8.6% without four-phonon scattering. Four-phonon collisions make 29% of the scattering of those that carry the heat.", "Half of the heat is carried by phonons below 34 cm⁻¹, and nine tenths below 147, in a spectrum that reaches 1373 and whose widest gap runs from 759 to 1239. Half is carried by free paths of over 7.3 nm, in modes that hold 1.4% of the heat capacity. Half is carried by phonons that are faster than 1.7 km/s, and half by those that live longer than 4.2 ps. These medians follow whichever modes still carry the heat, so more scattering can raise them.", "By frequency, in steps of 50 cm⁻¹ from zero, the shares of the heat are 70, 20, 1, 1, 1, 1 and 1%, with 5% above 350. By branch, counted from the lowest at each wavevector, the first 6 carry 28, 21, 20, 1, 1 and 1%, and the other 48 together 29%.", "These are the 8 modes with the largest shares of the heat on this mesh of 490 wavevectors, each with its number of equivalent wavevectors, its frequency, speed and lifetime, and their joint share: branch 3 at q = (0, 0, 1/5), ×2, 18 cm⁻¹, 3.3 km/s, 29 ps, 4.5%; branch 1 at q = (1/7, 0, 0), ×4, 12 cm⁻¹, 1.9 km/s, 26 ps, 3.4%; branch 3 at q = (1/7, 0, 1/5), ×8, 27 cm⁻¹, 3.2 km/s, 5.5 ps, 3.0%; branch 3 at q = (1/7, 0, 0), ×4, 19 cm⁻¹, 3.0 km/s, 9.0 ps, 2.8%; branch 2 at q = (1/7, 0, 0), ×4, 13 cm⁻¹, 2.1 km/s, 18 ps, 2.8%; branch 2 at q = (1/7, 0, 1/5), ×8, 17 cm⁻¹, 2.0 km/s, 12 ps, 2.6%; branch 1 at q = (1/7, 0, 1/5), ×8, 15 cm⁻¹, 1.8 km/s, 14 ps, 2.4%; branch 3 at q = (1/7, 1/7, 0), ×4, 27 cm⁻¹, 3.0 km/s, 8.3 ps, 2.2%. The modes nearest Γ also stand for the longer waves that the mesh misses, so their shares, and those of the lowest frequencies, depend on the mesh. The four-phonon rates are sampled at random, so the lifetime and share of a mode that is scattered mostly that way can be far off.", "It would be 34% higher without four-phonon scattering, the same with one isotope of each element, and the same by relaxation times, which treat every collision as resisting the flow. Tunnelling between modes gives 38% of it, or 0.31 W/(m K), which is left out of the shares of the heat above. Our own correction for the longest sound waves, which phono3py's mesh samples poorly, gives 8% of the conductivity. In grains of 100 nm, whose walls scatter every phonon, it is 0.74 W/(m K), or 92% as much. That includes 0.31 W/(m K) of tunnelling, which was calculated again with the walls' scattering added to the modes' widths. Of the heat in those grains, tunnelling aside, half is carried below 36 cm⁻¹ and nine tenths below 170, and the lowest three branches carry 64%. With tunnelling, the conductivity within such a grain is 0.73 W/(m K) along a, 0.73 along b and 0.75 along c. Tunnelling isn't calculated again for the mean values without four-phonon scattering and with one isotope of each element, but is held at 0.31 W/(m K).", "By the fitted force constants, the lowest optical mode at Γ is 44 cm⁻¹, with 99% of its kinetic energy on Rb (53% on Rb1 and 45% on Rb2); and the lowest mode of the waves that double the cell, at q = (1/2, 0, 1/2), is 39 cm⁻¹, with 95% of its kinetic energy on Rb (50% on Rb2 and 45% on Rb1). Under 40 cm⁻¹ the fit can be off by tens of cm⁻¹, and can hide a weak instability. A mode can be low because its atoms are heavy, so these shares needn't show which atom is held most loosely.", "At 300 K its phonons are strongly damped. Heat then also shifts their frequencies, which is left out, and can change the value by a third or more. The widths and the four-phonon share may be too high, and the conductivity too low, since the crystal has stiff bonds, with phonons up to 1373 cm⁻¹, and where such bonds swing, as in a molecular ion, this method can overstate four-phonon scattering. Hydrogen's zero-point motion is large, and its effect on the force constants is left out. In our test, r²SCAN gave LiH 1.5 times its measured conductivity, and NaH 3 times a pressed pellet's.", "A separate calculation of its harmonic spectrum, by frozen waves, found no imaginary mode at its own wavevectors."]}, "run_times": {"this_property": ["Drawing of randomly displaced supercells: 2 s on 4 vCPUs (AMD EPYC).", "r²SCAN single point, 58 runs: from 8 s (54 atoms, 2×2×2 k-mesh) to 25 s (90 atoms, 12 k-points) on 16 vCPUs, summing to 12 min.", "r²SCAN single point, 12 runs (54 atoms, 4 k-points): 10 to 16 s each on 4 vCPUs (AMD EPYC), summing to 2.8 min.", "r²SCAN DFPT permittivity and Born charges with their ground state (18 atoms, 3×3×3 k-mesh, further k-points of its own for the field's response): 10 s on 16 vCPUs (AMD EPYC).", "phono3py and FourPhonon, phonon Boltzmann transport with three-phonon scattering and randomly sampled four-phonon processes, after a fit of force constants to given forces (18 atoms, 490 three-phonon q-points): 4.0 min on 16 vCPUs (AMD EPYC).", "Together these used 4.6 vCPU-hours."]}}